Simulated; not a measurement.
{"formula": "WS2", "space_group": "P6_3/mmc", "property": "a dopant's or impurity's charge states, levels and formation energy", "of": {"defect": "Ru on W's site"}, "series": ["Guests on W's site in WS2 (P6_3/mmc)", "Ru on W's site in different crystals"], "results": {"r²SCAN+rVV10": {"method": {"name": "r²SCAN+rVV10 supercell at one k-point, searched from several starting structures in PBEsol, corrected for its size, and set against HSE06's band edges, with the energies of the states that are stable or nearly so from a larger supercell of 114 atoms at four k-points", "program": "VASP 6.6.1 for the supercells and the alignment of the band edges, and our DFT code for the host's permittivities, gap in HSE06 and competing phases, with our own scripts for the search, the relaxations and the size correction", "known_error": "As it's run here, against 33 measured levels of 4d and 5d metals on a site (21 in Si or Ge), this method was 0.18 eV off on average, or 14% of the gap (35% at worst), and mostly too high, where guessing mid-gap is 26% off. Any that it didn't find in the gap (5) count as at its edge. That passed our mark. The tests of the method as it's run here weren't blind: the calculation, and our rules for which values count, were refined after results on those cases had been seen, though nothing was fitted to them. Formation energies were checked only for 8 interstitial 3d metals in Si, and were 0.43 eV (16%) from measured ones on average, and mostly too low.", "formation_energies": "They are VASP's, all raised by 0.02 eV, which is our DFT code's difference from it on single points at a charge of 0, each with its own elements. That is because VASP's PAW files here are lighter."}, "values": {"host_band_gap_in_HSE06_eV": 1.58, "stable_charges": [2, 1, 0, -1], "transition_levels": [{"charges": "+2/+1", "above_valence_band_eV": 0.12, "below_conduction_band_eV": 1.46}, {"charges": "+1/0", "above_valence_band_eV": 0.56, "below_conduction_band_eV": 1.02}, {"charges": "0/-1", "above_valence_band_eV": 1.3, "below_conduction_band_eV": 0.28}], "formation_energy_with_fermi_level_at_valence_band_top_eV": {"+2": 1.72, "+1": 1.83, "0": 2.4, "-1": 3.69, "-2": 5.29}, "formation_energy_with_fermi_level_in_mid_gap_eV": 2.4, "growth_for_these_energies": {"favours_the_defect": "most", "chemical_potentials_from_elements_at_0_K_eV": {"Ru": 0.0, "W": -0.53}, "in_equilibrium_with": ["solid RuS₂ from the Materials Project"]}, "unpaired_electrons": {"+2": 0, "+1": 1, "0": 0, "-1": 1}, "capture_of_a_carrier": {"check_of_the_relaxation_energy": {"method": "r²SCAN+rVV10 in VASP, on its own structures, corrected for each cell's size", "in_the_first_supercell_at_one_k_point_eV": 0.17, "in_114_atoms_with_four_k_points_eV": 0.18}, "charge_before": 1, "captures": "electron", "zero_phonon_line_eV": 1.02, "relaxation_energy_eV": 0.17, "mean_phonon_energy_meV": 21, "huang_rhys_factor": 7.8, "classical_barrier_to_nonradiative_capture_eV": 1.1, "emission_peak_if_radiative_eV": 0.85, "emission_width_at_300_K_eV": 0.22}}, "bader_charges": {"method": "Bader's partition of r²SCAN+rVV10's density in our DFT code, on VASP's structures and spins, in units of e. They are usually much smaller than formal charges.", "by_the_cell's_charge": {"+2": {"guest": 0.62, "atom_that_it_replaces": 1.46, "nearest_neighbours": [{"element": "S", "count": 6, "mean_charge": -0.53, "in_the_perfect_crystal": -0.73}]}, "+1": {"guest": 0.63, "atom_that_it_replaces": 1.46, "nearest_neighbours": [{"element": "S", "count": 6, "mean_charge": -0.57, "in_the_perfect_crystal": -0.73}]}, "0": {"guest": 0.59, "atom_that_it_replaces": 1.46, "nearest_neighbours": [{"element": "S", "count": 6, "mean_charge": -0.6, "in_the_perfect_crystal": -0.73}]}, "−1": {"guest": 0.6, "atom_that_it_replaces": 1.46, "nearest_neighbours": [{"element": "S", "count": 6, "mean_charge": -0.64, "in_the_perfect_crystal": -0.73}]}}}, "second_code": {"method": "Our DFT code repeated the stable states in r²SCAN+rVV10 as single points on VASP's structures and spins, with its own PAW files and its own energies of the elements. It then searched each for a lower electronic state, with the spin free and the atoms held. The structures, the band edges, any change in a larger supercell and any hydrogen-like estimate are taken from the first calculation, so those aren't checked.", "levels_above_valence_band": {"(+2/+1)": {"VASP_eV": 0.12, "dft_eV": 0.11, "difference_as_percent_of_the_gap": -0.4}, "(+1/0)": {"VASP_eV": 0.56, "dft_eV": 0.55, "difference_as_percent_of_the_gap": -0.6}, "(0/−1)": {"VASP_eV": 1.3, "dft_eV": 1.29, "difference_as_percent_of_the_gap": -0.6}}, "formation_energy_from_the_elements_in_mid_gap": {"VASP_eV": 2.91, "dft_eV": 2.92, "difference_as_percent": 0.7}, "search_by_charge": {"+2": "It found no state more than 0.05 eV lower.", "+1": "It found no state more than 0.05 eV lower.", "0": "It found no state more than 0.05 eV lower.", "−1": "It found no state more than 0.05 eV lower."}}, "g0w0": {"method": "Our DFT code ran G₀W₀ from r²SCAN, without spin–orbit coupling, on the host's own cell, with a k-mesh of 5×5×2, and on the defect's closed shells, with the supercell's 54 sites and one k-point. A closed shell's quasiparticle gives the level with the atoms held, and our own code corrects that for the cell's size, taking its charge as a point. It also adds the change that treating the layers as dielectric slabs makes to r²SCAN+rVV10's level in that cell. VASP's energy of the relaxation that follows is added where an electron leaves, and subtracted where one arrives. A level that takes several electrons at once is the mean of its steps. These levels weren't converged in the cell's size or checked against measurements, and a d or f level can depend strongly on the functional from which G₀W₀ starts.", "host's_gap_eV": 1.58, "levels": {"(+2/+1)": {"r²SCAN+rVV10's_level_as_percent_of_HSE06's_gap": 8, "G₀W₀'s_level_above_its_valence_band_eV": -0.01, "as_percent_of_its_gap": -1, "steps": [{"from_charge": 2, "to_charge": 1, "G₀W₀'s_level_with_the_atoms_held_eV": 0.08, "r²SCAN+rVV10's_relaxation_energy_eV": 0.13, "change_in_a_larger_supercell_eV": 0.04}]}, "(+1/0)": {"r²SCAN+rVV10's_level_as_percent_of_HSE06's_gap": 36, "G₀W₀'s_level_above_its_valence_band_eV": 0.55, "as_percent_of_its_gap": 35, "steps": [{"from_charge": 0, "to_charge": 1, "G₀W₀'s_level_with_the_atoms_held_eV": 0.34, "r²SCAN+rVV10's_relaxation_energy_eV": 0.16, "change_in_a_larger_supercell_eV": 0.04}]}, "(0/−1)": {"r²SCAN+rVV10's_level_as_percent_of_HSE06's_gap": 82, "G₀W₀'s_level_above_its_valence_band_eV": 1.29, "as_percent_of_its_gap": 82, "steps": [{"from_charge": 0, "to_charge": -1, "G₀W₀'s_level_with_the_atoms_held_eV": 1.44, "r²SCAN+rVV10's_relaxation_energy_eV": 0.07, "change_in_a_larger_supercell_eV": -0.08}]}}}}, "HSE06": {"method": {"name": "HSE06 supercell at one k-point, with the atoms relaxed from where r²SCAN+rVV10 left them after a search in PBEsol, and corrected for its size, with r²SCAN+rVV10's changes of energy in a larger supercell of 114 atoms at four k-points", "program": "Our DFT code, after the semilocal runs in VASP 6.6.1, with our own scripts for the search, the relaxations and the size correction", "known_error": "As it's run here, against 33 measured levels of 4d and 5d metals on a site (21 in Si or Ge), this method was 0.12 eV off on average, or 10% of the gap (32% at worst), and mostly too high, where guessing mid-gap is 26% off. Any that it didn't find in the gap (6) count as at its edge. That passed our mark. The tests of the method as it's run here weren't blind: the calculation, and our rules for which values count, were refined after results on those cases had been seen, though nothing was fitted to them."}, "values": {"host_band_gap_eV": 1.59, "stable_charges": [1, 0, -1, -2], "transition_levels": [{"charges": "+1/0", "above_valence_band_eV": 0.39, "below_conduction_band_eV": 1.2}, {"charges": "0/-1", "above_valence_band_eV": 1.2, "below_conduction_band_eV": 0.39}, {"charges": "-1/-2", "above_valence_band_eV": 1.5, "below_conduction_band_eV": 0.09}], "capture_of_a_carrier": {"check_of_the_relaxation_energy": {"method": "r²SCAN+rVV10 in VASP, on its own structures, corrected for each cell's size", "in_the_first_supercell_at_one_k_point_eV": 0.17, "in_114_atoms_with_four_k_points_eV": 0.18}, "charge_before": 1, "captures": "electron", "zero_phonon_line_eV": 1.2, "relaxation_energy_eV": 0.2, "mean_phonon_energy_meV": 21, "huang_rhys_factor": 9.7, "classical_barrier_to_nonradiative_capture_eV": 1.26, "emission_peak_if_radiative_eV": 1.0, "emission_width_at_300_K_eV": 0.24}}}, "DD-RSH-CAM": {"method": {"name": "DD-RSH-CAM supercell at one k-point, with the atoms relaxed from where r²SCAN+rVV10 left them after a search in PBEsol, and corrected for its size, with r²SCAN+rVV10's changes of energy in a larger supercell of 114 atoms at four k-points", "program": "Our DFT code, after the semilocal runs in VASP 6.6.1, with our own scripts for the search, the relaxations and the size correction", "known_error": "As it's run here, against 31 measured levels of 4d and 5d metals on a site (21 in Si or Ge), this method was 0.17 eV off on average, or 13% of the gap (32% at worst), and mostly too high, where guessing mid-gap is 25% off. Any that it didn't find in the gap (6) count as at its edge. That passed our mark. It gave no value for 2 more. The tests of the method as it's run here weren't blind: the calculation, and our rules for which values count, were refined after results on those cases had been seen, though nothing was fitted to them."}, "values": {"host_band_gap_eV": 1.62, "stable_charges": [2, 1, 0, -1, -2], "transition_levels": [{"charges": "+2/+1", "above_valence_band_eV": 0.02, "below_conduction_band_eV": 1.6}, {"charges": "+1/0", "above_valence_band_eV": 0.43, "below_conduction_band_eV": 1.19}, {"charges": "0/-1", "above_valence_band_eV": 1.2, "below_conduction_band_eV": 0.42}, {"charges": "-1/-2", "above_valence_band_eV": 1.53, "below_conduction_band_eV": 0.08}], "capture_of_a_carrier": {"check_of_the_relaxation_energy": {"method": "r²SCAN+rVV10 in VASP, on its own structures, corrected for each cell's size", "in_the_first_supercell_at_one_k_point_eV": 0.17, "in_114_atoms_with_four_k_points_eV": 0.18}, "charge_before": 1, "captures": "electron", "zero_phonon_line_eV": 1.19, "relaxation_energy_eV": 0.19, "mean_phonon_energy_meV": 21, "huang_rhys_factor": 9.2, "classical_barrier_to_nonradiative_capture_eV": 1.31, "emission_peak_if_radiative_eV": 1.0, "emission_width_at_300_K_eV": 0.24}}}}, "agreement": "The functionals r²SCAN+rVV10, HSE06 and DD-RSH-CAM agree that this defect can turn positive (a donor level) or negative (an acceptor level), but not on its charges: in r²SCAN+rVV10 it is stable at a charge of +2, +1, 0 and −1; in HSE06 at +1, 0, −1 and −2; in DD-RSH-CAM at +2, +1, 0, −1 and −2. A level counts here however deep it is, and needn't dope the crystal. Of the levels that can be compared, (+1/0) differs most: r²SCAN+rVV10, HSE06 and DD-RSH-CAM put it 35%, 25% and 27% of the way up their gaps, and differ by 10% of the gap. These results aren't independent: the hybrids start from r²SCAN+rVV10's structures and spins, or from each other's, and try no other charge, and r²SCAN+rVV10 takes HSE06's band edges.", "formation_energy_from_the_elements_in_mid_gap": {"about": "The guest comes from its element at 0 K, and any atom that it replaces returns to its own, so no compound limits their chemical potentials. The Fermi level is in the middle of HSE06's gap, and each method has its own lowest charge there. The elements have r²SCAN's structures and magnetic orders in each method, but for weak moments and moves worth under 0.05 eV, and any change that r²SCAN found in a larger supercell is added in each. Unless it's noted otherwise, the r²SCAN and rev-vdW-DF2 values are VASP's, shifted by our DFT code's difference from it on single points in r²SCAN. The HSE06 value comes from the same code and supercells as its levels, with no dispersion forces. The rev-vdW-DF2 value comes from single points in VASP on r²SCAN's structures and spins, at each charge within 0.5 eV of the lowest in r²SCAN. HSE06's and rev-vdW-DF2's formation energies haven't been checked against measurements. HSE06's value rests on elemental Ru and W, and a hybrid is poorly suited to a metal with partly filled d bands.", "r²SCAN+rVV10": {"program": "VASP, shifted towards our DFT code", "charge": 0, "energy_eV": 2.92}, "HSE06": {"program": "our DFT code", "charge": 0, "energy_eV": 2.73, "by_charge_with_fermi_level_at_valence_band_top_eV": {"+1": 2.34, "0": 2.73, "−1": 3.93, "−2": 5.43}}, "rev-vdW-DF2": {"program": "VASP, shifted towards our DFT code", "charge": 0, "energy_eV": 2.87}, "agreement": {"on_the_sign": "they agree", "spread_eV": 0.19, "spread_as_percent_of_the_mean_size": 7}}, "explaining_quantities": {"about": "These are for the first supercell, and the charges that came out stable, except those whose energy is only an estimate. Each functional relaxes from the last one's structure, and stops once it's predicted to gain under 8 meV more (16 in r²SCAN, after its first step), so distances may be a few hundredths of an Å off its own minimum, or still the last one's. One k-point can split bonds that should be equal, by as much as 6% for a soft centre in a narrow gap, and so a splitting of that size doesn't show a real distortion. A guest's move off its site may be false too. Orbitals are Kohn–Sham ones at the supercell's one k-point, which misses the band edges, and count from that functional's own valence-band top with no correction for the cell's charge, so they aren't transition levels. The nearest atoms needn't all be bonded.", "host_band_edges_on_r²SCAN+rVV10's_structure_with_the_mean_potentials_aligned": {"r²SCAN+rVV10": {"valence_band_top_eV": 0.0, "conduction_band_bottom_eV": 1.15}, "HSE06": {"valence_band_top_eV": -0.25, "conduction_band_bottom_eV": 1.33}}, "host_static_permittivity_in_r²SCAN_principal_values": [5.4, 13.3, 13.3], "r²SCAN+rVV10": {"moments_and_shares": "within VASP's atomic spheres", "nearest_atoms_of_the_replaced_atom_Å": {"S": [2.4, 2.4, 2.41, 2.41, 2.41, 2.41]}, "by_charge": {"+2": {"no_atom_moved_in_this_functional": true, "nearest_atoms_Å": {"S": [2.37, 2.37, 2.38, 2.38, 2.38, 2.38]}, "guest_off_its_site_Å": 0.01, "largest_move_of_a_host_atom_Å": 0.04, "the_cell's_moment_μB": 0, "highest_filled_orbital": {"eV": -0.37, "percent_on_the_guest": 4}, "lowest_empty_orbital": {"eV": -0.05, "percent_on_the_guest": 24}}, "+1": {"no_atom_moved_in_this_functional": true, "nearest_atoms_Å": {"S": [2.35, 2.35, 2.38, 2.38, 2.39, 2.39]}, "guest_off_its_site_Å": 0.14, "largest_move_of_a_host_atom_Å": 0.09, "the_cell's_moment_μB": 1, "moment_on_the_guest_μB": 0.3, "highest_filled_orbital": {"eV": -0.17, "percent_on_the_guest": 23}, "lowest_empty_orbital": {"eV": 0.29, "percent_on_the_guest": 28}}, "0": {"nearest_atoms_Å": {"S": [2.32, 2.32, 2.4, 2.4, 2.4, 2.41]}, "guest_off_its_site_Å": 0.27, "largest_move_of_a_host_atom_Å": 0.14, "the_cell's_moment_μB": 0, "highest_filled_orbital": {"eV": 0.23, "percent_on_the_guest": 25}, "lowest_empty_orbital": {"eV": 1.04, "percent_on_the_guest": 26}}, "-1": {"no_atom_moved_in_this_functional": true, "nearest_atoms_Å": {"S": [2.33, 2.33, 2.38, 2.38, 2.39, 2.4]}, "guest_off_its_site_Å": 0.28, "largest_move_of_a_host_atom_Å": 0.15, "the_cell's_moment_μB": 1, "moment_on_the_guest_μB": 0.28, "highest_filled_orbital": {"eV": 1.12, "percent_on_the_guest": 24}, "lowest_empty_orbital": {"eV": 1.45, "percent_on_the_guest": 22}}}}, "HSE06": {"moments_and_shares": "Hirshfeld's and Voronoi's, in our DFT code", "nearest_atoms_of_the_replaced_atom_Å": {"S": [2.39, 2.39, 2.4, 2.4, 2.4, 2.4]}, "by_charge": {"+1": {"nearest_atoms_Å": {"S": [2.34, 2.34, 2.37, 2.37, 2.38, 2.38]}, "guest_off_its_site_Å": 0.15, "largest_move_of_a_host_atom_Å": 0.09, "the_cell's_moment_μB": 1, "moment_on_the_guest_μB": 0.26, "highest_filled_orbital": {"eV": -0.36, "percent_on_the_guest": 9}, "lowest_empty_orbital": {"eV": 0.62, "percent_on_the_guest": 20}}, "0": {"nearest_atoms_Å": {"S": [2.31, 2.31, 2.38, 2.38, 2.39, 2.39]}, "guest_off_its_site_Å": 0.28, "largest_move_of_a_host_atom_Å": 0.15, "the_cell's_moment_μB": 0, "highest_filled_orbital": {"eV": 0.03, "percent_on_the_guest": 14}, "lowest_empty_orbital": {"eV": 1.46, "percent_on_the_guest": 20}}, "-1": {"nearest_atoms_Å": {"S": [2.32, 2.32, 2.37, 2.37, 2.39, 2.39]}, "guest_off_its_site_Å": 0.27, "largest_move_of_a_host_atom_Å": 0.16, "the_cell's_moment_μB": 1, "moment_on_the_guest_μB": 0.28, "highest_filled_orbital": {"eV": 1.08, "percent_on_the_guest": 16}, "lowest_empty_orbital": {"eV": 1.93, "percent_on_the_guest": 13}}, "-2": {"nearest_atoms_Å": {"S": [2.27, 2.28, 2.31, 2.4, 2.4], "W": [2.76]}, "guest_off_its_site_Å": 0.54, "largest_move_of_a_host_atom_Å": 0.32, "the_cell's_moment_μB": 0, "highest_filled_orbital": {"eV": 0.98, "percent_on_the_guest": 20}, "lowest_empty_orbital": {"eV": 1.91, "percent_on_the_guest": 0}}}}, "DD-RSH-CAM": {"moments_and_shares": "Hirshfeld's and Voronoi's, in our DFT code", "nearest_atoms_of_the_replaced_atom_Å": {"S": [2.39, 2.39, 2.4, 2.4, 2.4, 2.4]}, "by_charge": {"+2": {"nearest_atoms_Å": {"S": [2.36, 2.36, 2.37, 2.37, 2.37, 2.37]}, "guest_off_its_site_Å": 0.01, "largest_move_of_a_host_atom_Å": 0.04, "the_cell's_moment_μB": 0, "highest_filled_orbital": {"eV": -0.38, "percent_on_the_guest": 2}, "lowest_empty_orbital": {"eV": 0.29, "percent_on_the_guest": 17}}, "+1": {"nearest_atoms_Å": {"S": [2.34, 2.34, 2.37, 2.37, 2.38, 2.38]}, "guest_off_its_site_Å": 0.14, "largest_move_of_a_host_atom_Å": 0.09, "the_cell's_moment_μB": 1, "moment_on_the_guest_μB": 0.3, "highest_filled_orbital": {"eV": -0.34, "percent_on_the_guest": 8}, "lowest_empty_orbital": {"eV": 0.7, "percent_on_the_guest": 20}}, "0": {"nearest_atoms_Å": {"S": [2.31, 2.31, 2.38, 2.38, 2.39, 2.39]}, "guest_off_its_site_Å": 0.28, "largest_move_of_a_host_atom_Å": 0.15, "the_cell's_moment_μB": 0, "highest_filled_orbital": {"eV": 0.06, "percent_on_the_guest": 13}, "lowest_empty_orbital": {"eV": 1.49, "percent_on_the_guest": 19}}, "-1": {"nearest_atoms_Å": {"S": [2.32, 2.33, 2.37, 2.37, 2.39, 2.39]}, "guest_off_its_site_Å": 0.27, "largest_move_of_a_host_atom_Å": 0.15, "the_cell's_moment_μB": 1, "moment_on_the_guest_μB": 0.3, "highest_filled_orbital": {"eV": 1.04, "percent_on_the_guest": 15}, "lowest_empty_orbital": {"eV": 1.96, "percent_on_the_guest": 14}}, "-2": {"nearest_atoms_Å": {"S": [2.27, 2.28, 2.31, 2.4, 2.4], "W": [2.76]}, "guest_off_its_site_Å": 0.54, "largest_move_of_a_host_atom_Å": 0.32, "the_cell's_moment_μB": 0, "highest_filled_orbital": {"eV": 0.96, "percent_on_the_guest": 18}, "lowest_empty_orbital": {"eV": 1.99, "percent_on_the_guest": 0}}}}}, "structure": {"host": {"relaxed_in": "r²SCAN+rVV10", "relaxed_by": "our DFT code", "cell": {"a": 3.17, "c": 12.494}, "sites": [["W", "2c", "1/3", "2/3", 0.25], ["S", "4f", "1/3", "2/3", 0.6249]], "starting_structure": "a measured one from the Crystallography Open Database"}, "defect_in_r²SCAN+rVV10": {"supercell_vectors_Å": [[9.511, 0.0, 0.0], [4.756, 8.237, 0.0], [0.0, 0.0, 12.494]], "the_16_nearest_atoms_from_the_guest_by_charge_Å": {"+2": [["S", -1.56, -0.9, -1.53], ["S", -1.56, -0.91, 1.53], ["S", 1.57, -0.91, -1.53], ["S", -0.01, 1.81, 1.53], ["S", 1.57, -0.91, 1.54], ["S", -0.01, 1.82, -1.54], ["W", 3.16, -0.01, 0.0], ["W", 1.58, 2.74, 0.0], ["W", -3.18, -0.01, 0.0], ["W", -1.59, -2.76, 0.0], ["W", -1.6, 2.76, 0.0], ["W", 1.59, -2.77, 0.0], ["S", 3.17, 1.83, -1.56], ["S", 3.16, 1.83, 1.56], ["S", -3.17, 1.83, 1.56], ["S", -3.17, 1.83, -1.56]], "+1": [["S", 0.0, 1.75, 1.57], ["S", 0.0, 1.75, -1.57], ["S", -1.52, -1.04, -1.51], ["S", -1.52, -1.04, 1.51], ["S", 1.53, -1.05, -1.51], ["S", 1.53, -1.05, 1.51], ["W", 1.57, 2.63, 0.0], ["W", -1.58, 2.64, 0.0], ["W", 3.15, -0.15, 0.0], ["W", -3.17, -0.15, 0.0], ["W", -1.58, -2.94, 0.0], ["W", 1.57, -2.95, 0.0], ["S", -3.15, 1.68, 1.56], ["S", -3.15, 1.68, -1.56], ["S", 3.16, 1.68, -1.56], ["S", 3.16, 1.68, 1.56]], "0": [["S", 0.01, 1.68, -1.6], ["S", 0.01, 1.68, 1.6], ["S", -1.46, -1.18, -1.48], ["S", -1.46, -1.18, 1.48], ["S", 1.47, -1.18, -1.49], ["S", 1.48, -1.18, 1.49], ["W", 1.56, 2.53, 0.0], ["W", -1.55, 2.53, 0.0], ["W", 3.14, -0.3, 0.0], ["W", -3.15, -0.3, 0.0], ["W", -1.55, -3.12, 0.0], ["W", 1.54, -3.12, 0.0], ["S", -3.13, 1.53, 1.55], ["S", -3.13, 1.53, -1.55], ["S", 3.15, 1.53, 1.55], ["S", 3.15, 1.53, -1.55]], "-1": [["S", 0.03, 1.68, 1.61], ["S", 0.03, 1.69, -1.61], ["S", -1.45, -1.18, -1.47], ["S", -1.45, -1.18, 1.47], ["S", 1.5, -1.16, -1.46], ["S", 1.51, -1.16, 1.47], ["W", -1.54, 2.52, 0.0], ["W", 1.6, 2.5, 0.0], ["W", -3.17, -0.3, 0.0], ["W", 3.24, -0.31, 0.0], ["W", -1.53, -3.12, 0.0], ["W", 1.58, -3.11, 0.0], ["S", -3.12, 1.54, -1.55], ["S", -3.12, 1.54, 1.55], ["S", 3.18, 1.53, 1.55], ["S", 3.18, 1.53, -1.55]]}}}, "notes": {"on all the methods": ["Charges from +2 to −4 were calculated, in a supercell of 54 atoms whose images lie 9.5 Å apart. There, at one mean-value k-point, away from Γ, VASP relaxed 72 defect structures with PBEsol, and then, with r²SCAN+rVV10, the best at each charge that the defect held. A relaxation stops, often at its first step in the second functional, once it is predicted to gain under 4 meV more in the first or 8 meV in the second (16 after its first step), and that gain is counted. One that runs out of steps may have up to 50 meV left. The size correction (after Kumagai and Oba) uses a static permittivity of 5.4 to 13.3 by axis. That correction takes the crystal as uniform, and served for the search's comparisons of sites, structures and spins in PBEsol and r²SCAN+rVV10, and for relaxation energies. For the formation energies and levels it was then replaced, in each functional and supercell, by a like correction for a Gaussian charge in a stack of dielectric slabs, one for each layer, with 0.8 Å of vacuum between them and the same overall permittivities. That includes a dipole across the nearest gap between layers, whose size was matched to the far atoms' potentials. None of the tests against measurements used the slabs. Of the structures in PBEsol, 36 began from random distortions, at charges of +2, +1, 0, −1 and −2. Where PBEsol left other forms near the best there, the lowest few were relaxed in r²SCAN+rVV10 too. Last, six in PBEsol began from the best structure of a nearby charge. That stage found no clearly lower state that is counted. Since the first supercell's size can decide between close structures, one more of them, at a charge of −1, was relaxed in r²SCAN+rVV10 in a larger one too. No clearly lower state came of that.", "Only the nearest neighbours are listed, so longer bonds may be left out.", "Every value leaves out spin–orbit coupling, which in r²SCAN+rVV10 narrows the host's gap by 0.05 eV (4%).", "The host was relaxed with its symmetry kept. On a coarser k-mesh that both codes took, VASP's gap with the supercell's PAW files differs from our DFT code's in HSE06 by +0.033 eV (+2.1%), and in DD-RSH-CAM by +0.042 eV (+2.6%). The conduction-band bottom is set by our DFT code's gap, so depths below it from VASP's cells would change by as much against VASP's own.", "DD-RSH-CAM's share of exact exchange comes from the electronic permittivity in r²SCAN, and wasn't made self-consistent. Fitted to the screening in the random-phase approximation on r²SCAN's bands, its inverse range is 1.40 Å⁻¹.", "The search can still miss a lower structure. In 91 settled defects of a random sample, twelve further random starting structures at each charge that they held lowered the least energy at some Fermi level by over 0.1 eV in 11, in r²SCAN's first supercell. The median of those falls was 0.4 eV (17% of the gap), and the largest 1.9 eV. Counting unstable charges too, 27 of 424 states fell by over 0.1 eV. This record's values include no such further random structures.", "To scale any error here, 0.1 eV is 6.3% of this crystal's gap in HSE06. The tests and other runs of ours that the methods' notes cite mostly used earlier builds of the programs."], "on r²SCAN+rVV10": ["Aligned by the mean electrostatic potential, HSE06's valence-band top lies 0.25 eV below r²SCAN+rVV10's, and its conduction-band bottom 0.19 eV above r²SCAN+rVV10's, whose gap is 1.15 eV with the supercell's settings. Unless it is said below, a deep level stays put while those edges move, so its depth changes by that edge's shift.", "With r²SCAN+rVV10, VASP also relaxed the states that are stable or nearly so in a larger supercell, of 114 atoms whose images lie 13.8 Å apart, and corrected them likewise. That changed their energies by +0.09 eV at +2, +0.13 eV at +1, +0.17 eV at 0, +0.09 eV at −1 and +0.06 eV at −2. In that cell they and the perfect crystal were last relaxed with four k-points in place of one, which by itself changed their energies by up to 0.02 eV. The results include those changes, while the structures and the relaxation that follows a capture are the first cell's. Any other charge takes the change of the nearest one that was repeated. Counting from the valence-band top, the first cell alone gave (+2/+1) at 0.08 eV; (+1/0) at 0.52 eV; (0/−1) at 1.37 eV. A still larger cell might move the formation energy by up to as much again, either way.", "At a charge of −1, with one unpaired electron and 73% of the atoms' spin on one Ru and two W, it has 6 S at 2.33 to 2.40 Å, where W had 6 S at 2.41 Å, and lies 0.3 Å off the site. At a charge of 0, it has 6 S at 2.32 to 2.41 Å, where W had 6 S at 2.41 Å, and lies 0.3 Å off the site. At a charge of +1, with one unpaired electron and 79% of the atoms' spin on one Ru and two W, it has 6 S at 2.35 to 2.39 Å, where W had 6 S at 2.41 Å. At a charge of +2, it has 6 S at 2.38 Å, where W had 6 S at 2.41 Å.", "At a charge of +1 the defect can capture an electron from the conduction-band bottom, which frees 1.02 eV. The atoms then move, by 2.2 amu^½ Å in mass-weighted distance, and give 0.17 eV to phonons, so the emission peaks at 0.85 eV. By the forces that set off that motion, the phonons' mean energy is 21 meV, and so the Huang–Rhys factor is 7.8. That makes the band 0.14 eV wide at half its height in the cold, and 0.22 eV at 300 K. The two states' parabolas cross 1.1 eV up, which is the classical barrier to capture without light. Any error in HSE06's gap passes into these energies. Stiff modes rule the phonons' mean energy, so the Huang–Rhys factor is a lower bound. This isn't the light of a transition within Ru's own d or f shells, which wasn't calculated. In our tests of an earlier version of this method in GaN, emission peaks were 0.15 to 0.9 eV too low, or 4 to 26% of its gap.", "Each layer's mean position in its plane was held, since in a supercell one defect can make whole layers slide, as it couldn't in a large crystal. Where Ru has a partly filled d or f shell, its levels are less sure, since r²SCAN misplaces such a shell. That near the valence-band top, and at so high a charge, (+2/+1) may not lie in the gap at all, given the error of the correction for the cell's size. No sure result came of the search for a distortion that traps a hole at a charge of −2, so a lower state at a charge of −1 may have been missed.", "These further numbers aren't settled. At a charge of −1 the search for a trapped hole found one that is bound by 1.24 eV, but its level reached the gap's other edge, where this method can't follow it. The distortion that traps the hole costs 0.03 eV, so that its light would peak at 0.31 eV.", "The level (+2/+1) lies inside r²SCAN's own valence band, and would leave the gap if it moved with that edge to HSE06's.", "The chemical potentials rest on energies at 0 K in r²SCAN+rVV10, by our DFT code, of the elements, the host and any competing phases, each relaxed within its symmetry and searched for lower magnetic states in small cells. Those phases were picked from lists of known and predicted crystals by earlier calculations and learned potentials' estimates, so one may have been missed. Unmeasured cells that seem to be only the host with a little of the guest weren't counted.", "The formation energy depends only on the difference between the two chemical potentials, and other pairs may give the same."], "on HSE06": ["Our DFT code then relaxed the perfect cell and seven of the defect's structures in HSE06, on the same lattice but without dispersion forces. The perfect cell's atoms moved by up to 0.01 Å, which gained 0.04 eV, and the defect's structures were given the same moves beforehand. The valence-band top and the gap of 1.59 eV are HSE06's by our DFT code for the crystal's own cell, whose atoms were relaxed likewise, but on a k-mesh and with its symmetry kept. That widened the gap by 0.01 eV.", "At each structure's end our DFT code searched for a lower electronic state, with the net spin free. The atoms were held in that search, so it can miss a state that is lower only once they have moved. For the states that count it found none more than 0.03 eV lower.", "With r²SCAN+rVV10, VASP also relaxed the states that are stable or nearly so in a larger supercell, of 114 atoms whose images lie 13.8 Å apart, and corrected them likewise. That changed their energies by +0.09 eV at +2, +0.13 eV at +1, +0.17 eV at 0, +0.09 eV at −1 and +0.06 eV at −2. In that cell they and the perfect crystal were last relaxed with four k-points in place of one, which by itself changed their energies by up to 0.02 eV. HSE06 wasn't run in that cell, and its energies at those charges are given the same changes. Any other charge takes the change of the nearest one that was repeated.", "As the Fermi level rises through the gap, the defect's charge goes from +1 to 0, then −1, then −2. (+1/0) lies 0.39 eV above the valence-band top and 1.20 eV below the conduction-band bottom. (0/−1) lies 1.20 eV above the valence-band top and 0.39 eV below the conduction-band bottom. (−1/−2) lies 1.50 eV above the valence-band top and 0.09 eV below the conduction-band bottom.", "Counting from the valence-band top, the study from r²SCAN+rVV10's energies, in HSE06's gap of 1.58 eV on r²SCAN's structure, has (+2/+1) at 0.12 eV; (+1/0) at 0.56 eV; (0/−1) at 1.30 eV.", "At a charge of −2, it has 5 S at 2.27 to 2.40 Å and 1 W at 2.76 Å, where W had 6 S at 2.40 Å (of which 1 S is now 3.20 Å away), and lies 0.5 Å off the site. At a charge of −1, with one unpaired electron and 55% of the atoms' spin on one W and one Ru, it has 6 S at 2.32 to 2.39 Å, where W had 6 S at 2.40 Å, and lies 0.3 Å off the site. At a charge of 0, it has 6 S at 2.31 to 2.39 Å, where W had 6 S at 2.40 Å, and lies 0.3 Å off the site. At a charge of +1, with one unpaired electron and 74% of the atoms' spin on two W and one Ru, it has 6 S at 2.34 to 2.38 Å, where W had 6 S at 2.40 Å.", "The defect's own relaxation in HSE06 gained 0.01 eV at +2, 0.00 eV at +1, 0.01 eV at 0, 0.01 eV at −1 and 0.01 eV at −2.", "At a charge of +1 the defect can capture an electron from the conduction-band bottom, which frees 1.20 eV. The atoms then move, by 2.2 amu^½ Å in mass-weighted distance, and give 0.20 eV to phonons, so the emission peaks at 1.00 eV. By the forces that set off that motion, the phonons' mean energy is 21 meV, and so the Huang–Rhys factor is 9.7. That makes the band 0.15 eV wide at half its height in the cold, and 0.24 eV at 300 K. The two states' parabolas cross 1.3 eV up, which is the classical barrier to capture without light. Any error in HSE06's gap passes into these energies. Stiff modes rule the phonons' mean energy, so the Huang–Rhys factor is a lower bound. This isn't the light of a transition within Ru's own d or f shells, which wasn't calculated. This hybrid's light, as it's calculated here, wasn't checked against measurement.", "Each layer's mean position in its plane was held, since in a supercell one defect can make whole layers slide, as it couldn't in a large crystal. Where Ru has a partly filled d or f shell, its levels are less sure, since its starting structures and spins come from semilocal functionals, and a hybrid too can misplace such a shell. That near the conduction-band bottom, and at so high a charge, (−1/−2) may not lie in the gap at all, given the error of the correction for the cell's size. No sure result came of the search for a distortion that traps a hole at a charge of −2, so a lower state at a charge of −1 may have been missed."], "on DD-RSH-CAM": ["Our DFT code then relaxed the perfect cell and seven of the defect's structures in DD-RSH-CAM, on the same lattice but without dispersion forces. The perfect cell's atoms moved by up to 0.01 Å, which gained 0.03 eV, and the defect's structures were given the same moves beforehand. The valence-band top and the gap of 1.62 eV are DD-RSH-CAM's by our DFT code for the crystal's own cell, whose atoms were relaxed likewise, but on a k-mesh and with its symmetry kept. That widened the gap by 0.01 eV. DD-RSH-CAM's share of exact exchange falls from 100% at short range to 9% at long range, which is the inverse of the crystal's electronic permittivity, and is half way between at 0.3 Å. Where a band edge is made of d levels whose shell isn't full, DD-RSH-CAM's gap can be far too wide: by 1 to 3 eV in the monoxides from MnO to NiO (Liu et al., 2020, J. Phys.: Condens. Matter 32, 015502). In our tests it is 0.7 eV too wide in TiO₂, whose shell is empty, and in LiCoO₂, whose cobalt has no moment, it is 6.5 eV where HSE06 gives 4.2.", "At each structure's end our DFT code searched for a lower electronic state, with the net spin free. The atoms were held in that search, so it can miss a state that is lower only once they have moved. For the states that count it found none more than 0.03 eV lower.", "With r²SCAN+rVV10, VASP also relaxed the states that are stable or nearly so in a larger supercell, of 114 atoms whose images lie 13.8 Å apart, and corrected them likewise. That changed their energies by +0.09 eV at +2, +0.13 eV at +1, +0.17 eV at 0, +0.09 eV at −1 and +0.06 eV at −2. In that cell they and the perfect crystal were last relaxed with four k-points in place of one, which by itself changed their energies by up to 0.02 eV. DD-RSH-CAM wasn't run in that cell, and its energies at those charges are given the same changes. Any other charge takes the change of the nearest one that was repeated.", "As the Fermi level rises through the gap, the defect's charge goes from +2 to +1, then 0, then −1, then −2. (+2/+1) lies 0.02 eV above the valence-band top and 1.60 eV below the conduction-band bottom. (+1/0) lies 0.43 eV above the valence-band top and 1.19 eV below the conduction-band bottom. (0/−1) lies 1.20 eV above the valence-band top and 0.42 eV below the conduction-band bottom. (−1/−2) lies 1.53 eV above the valence-band top and 0.08 eV below the conduction-band bottom.", "Counting from the valence-band top, the study from r²SCAN+rVV10's energies, in HSE06's gap of 1.6 eV, has (+2/+1) at 0.12 eV; (+1/0) at 0.56 eV; (0/−1) at 1.30 eV. That puts (+2/+1) 1.46 eV, (+1/0) 1.02 eV and (0/−1) 0.28 eV below HSE06's conduction-band bottom.", "At a charge of −2, it has 5 S at 2.27 to 2.40 Å and 1 W at 2.76 Å, where W had 6 S at 2.40 Å (of which 1 S is now 3.19 Å away), and lies 0.5 Å off the site. At a charge of −1, with one unpaired electron and 68% of the atoms' spin on one Ru and two W, it has 6 S at 2.32 to 2.39 Å, where W had 6 S at 2.40 Å, and lies 0.3 Å off the site. At a charge of 0, it has 6 S at 2.31 to 2.39 Å, where W had 6 S at 2.40 Å, and lies 0.3 Å off the site. At a charge of +1, with one unpaired electron and 76% of the atoms' spin on one Ru and two W, it has 6 S at 2.34 to 2.38 Å, where W had 6 S at 2.40 Å. At a charge of +2, it has 6 S at 2.37 Å, where W had 6 S at 2.40 Å.", "The defect's own relaxation in DD-RSH-CAM gained 0.01 eV at +2, 0.01 eV at +1, 0.01 eV at 0, 0.01 eV at −1 and 0.01 eV at −2.", "At a charge of +1 the defect can capture an electron from the conduction-band bottom, which frees 1.19 eV. The atoms then move, by 2.2 amu^½ Å in mass-weighted distance, and give 0.19 eV to phonons, so the emission peaks at 1.00 eV. By the forces that set off that motion, the phonons' mean energy is 21 meV, and so the Huang–Rhys factor is 9.2. That makes the band 0.15 eV wide at half its height in the cold, and 0.24 eV at 300 K. The two states' parabolas cross 1.3 eV up, which is the classical barrier to capture without light. Any error in DD-RSH-CAM's gap passes into these energies. Stiff modes rule the phonons' mean energy, so the Huang–Rhys factor is a lower bound. This isn't the light of a transition within Ru's own d or f shells, which wasn't calculated. This hybrid's light, as it's calculated here, wasn't checked against measurement.", "Each layer's mean position in its plane was held, since in a supercell one defect can make whole layers slide, as it couldn't in a large crystal. Where Ru has a partly filled d or f shell, its levels are less sure, since its starting structures and spins come from semilocal functionals, and a hybrid too can misplace such a shell. That near the valence-band top, and at so high a charge, (+2/+1) may not lie in the gap at all, given the error of the correction for the cell's size. That near the conduction-band bottom, and at so high a charge, (−1/−2) may not lie in the gap at all, given the error of the correction for the cell's size. No sure result came of the search for a distortion that traps a hole at a charge of −2, so a lower state at a charge of −1 may have been missed."]}, "run_times": ["HSE06 single point, with a search for lower states, in our DFT code, 2 runs (54 atoms): 11 to 12 s each on one H200.", "HSE06 relaxation, with a search for lower states, in our DFT code, 8 runs (54 atoms): 12 to 29 s each on one H200.", "HSE06 band edges of the host in our DFT code, 2 runs (6 atoms): 8 to 13 s each on 16 vCPUs (Intel Xeon).", "HSE06 relaxation of the host's own cell in our DFT code (6 atoms): 15 s on 8 vCPUs (AMD EPYC).", "DD-RSH-CAM single point, with a search for lower states, in our DFT code, 2 runs (54 atoms): 19 to 34 s each on one H200.", "DD-RSH-CAM relaxation, with a search for lower states, in our DFT code, 8 runs (54 atoms): 12 to 37 s each on one H200.", "DD-RSH-CAM band edges of the host in our DFT code, 2 runs (6 atoms): 8 to 11 s each on 16 vCPUs (Intel Xeon).", "DD-RSH-CAM relaxation of the host's own cell in our DFT code (6 atoms): 13 s on 8 vCPUs (AMD EPYC).", "HSE06 single point of a reference in our DFT code, 2 runs (1 to 2 atoms): 29 to 35 s each on 8 vCPUs (AMD EPYC, Intel Xeon).", "r²SCAN+rVV10 single point, with a search for lower states, in our DFT code, 5 runs (54 atoms): 56 to 251 s each on 8 vCPUs (Intel Xeon).", "r²SCAN+rVV10 single point of a reference in our DFT code, 2 runs (1 to 2 atoms): 3 to 4 s each on 8 vCPUs (AMD EPYC).", "G₀W₀ of the host in our DFT code (6 atoms): 11 s on 16 vCPUs (Intel Xeon).", "G₀W₀ of a doped supercell in our DFT code, 2 runs (54 atoms): 47 to 96 s each on 16 vCPUs (AMD EPYC 9755, Intel Xeon)."]}